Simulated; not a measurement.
{"material": "amorphous SiO₂/largely crystalline HfO₂ with an oxide layer of 75% Ba and 25% Ta", "family": "dipole layers between amorphous silica and largely crystalline hafnia", "design": {"dopant": "Ta", "codopant": "Ba", "share": 75}, "added_cations_1e14_per_cm2": {"Ba": 5.44, "Ta": 1.81}, "method": "Learned potentials made this structure. NEP89 quenched the two films, and PET-MAD relaxed them, and then, with every mass set to 25 u, melted the middle of the stack at 5000 K, held it at 3200 K for 4.5 ps, cooled it to 1400 K in 9 ps and then to 100 K, and relaxed it. r²SCAN at 500 eV (PAW, Γ point, dipole correction) then relaxed it for up to 12 steps, towards 0.12 eV/Å. Atoms tagged 0 stayed where the potentials put them, and those tagged 2 moved as one body. The undoped stacks' and crystalline oxides' values were calculated beforehand in the DFT code, with the same PAW files. A threshold shift is the vacuum step of a blank, which is the same stack with a layer of HfO₂, less this stack's.", "check_against_measurements": "This method missed its check: for six elements, differences between mean shifts were 0.32 V off, where 0.25 was allowed and predicting no change gives 0.44. That supports a large change's direction, and not its size. The other quantities are unchecked. No measured shift was compared for Ba.", "limits": "There is no silicon channel, gate metal or fixed charge, and the layer was put at the interface by hand. The potentials have no explicit long-range electrostatics. PET-MAD's energies favour large dipoles more than r²SCAN's do, so it probably exaggerates differences between layers. The slab's free faces can set its gap. The melt's height is fixed by an assumed volume for each oxide, which the added thickness mostly repeats.", "note": "This is one small glass. Its step scatters from glass to glass by 0.6 to 1.2 V, depending on the layer, so only the mean of many is a prediction. A state's shares are as the DFT code divides it among the atoms, and another division would give other shares.", "zero_of_the_shifts": "The blank only adds HfO₂ to HfO₂, which should shift nothing, yet its vacuum step lies 0.26 ± 0.05 V from that of the stack with no layer, for an unknown cause. So the zero of these shifts is unsure by about that much, and those from the blank were mostly more negative than the measured ones.", "threshold_shift_of_all_cells_V": {"mean": -1.09, "standard_error": 0.079, "cells": 127, "mean_from_the_stack_with_no_layer": -0.825}, "r2SCAN": {"vacuum_step_hafnia_less_silica_eV": -0.608, "slab_gap_eV": 3.814, "highest_filled_state_shares": {"Si": 0.02, "O": 0.95, "Hf": 0.0, "Ba": 0.03, "Ta": 0.0}, "lowest_empty_state_shares": {"Si": 0.01, "O": 0.49, "Hf": 0.22, "Ba": 0.26, "Ta": 0.02}, "threshold_shift_V": -0.997, "largest_force_left_eV_per_angstrom": 0.243, "dopants": {"Ba": {"effective_coordination_number": 5.37, "oxygen_bond_angstrom": 2.666, "share_of_its_oxygens_on_Si": 0.5, "share_of_its_oxygens_on_Hf": 0.39}, "Ta": {"effective_coordination_number": 4.25, "oxygen_bond_angstrom": 1.9, "share_of_its_oxygens_on_Si": 0.22, "share_of_its_oxygens_on_Hf": 0.44}}, "Si_O_Si_bridges": 45, "oxygens_on_one_Si": 7, "O_O_bonds": 0}, "structure_from_the_learned_potentials": {"cell_angstrom": [10.5, 10.5, 30.0], "elements": "Si Si O O Si O O Si O Si Si Si O O O O Si Si O O O O Si O O O O O Si O Si O O O O O Si O Si O Si O O O O O O O O O Si O Si Si Si Si O Si O O O O O Si Si O O O O O O Si O Hf O Hf O O O O O O O O O Hf O Hf Hf O O O O O O Hf Hf O Hf Hf O O O O O O Hf Hf O Hf Hf Hf O O Hf O Hf O O Hf O Hf O O Hf Hf O Hf O O O O O O Hf O O O O Hf O Hf O O Ba Ba O O O O O Ta O O Ba Ba O O O Ta Ba O Ba", "tags": "0110000100011010001011010101101001010110101110000001011100011110110101012221211111212112122112121111211222211121222122222222121122211122112211111111111111111111111", "positions_angstrom": [[4.136, 7.156, 6.431], [7.761, 0.682, 11.759], [7.778, 2.045, 10.847], [8.192, 3.64, 8.75], [0.783, 10.255, 6.083], [3.46, 0.611, 9.116], [5.888, 6.121, 8.65], [3.973, 6.471, 11.821], [10.328, 5.417, 8.028], [1.398, 2.364, 6.577], [1.23, 7.497, 6.002], [8.39, 7.679, 14.784], [8.567, 9.79, 11.276], [1.045, 3.868, 6.153], [2.581, 2.865, 10.142], [9.166, 0.664, 8.948], [3.33, 0.616, 7.508], [4.938, 7.411, 9.047], [4.846, 6.379, 13.117], [4.761, 0.127, 6.969], [4.878, 2.22, 13.314], [8.37, 6.188, 14.0], [5.347, 4.935, 7.628], [3.414, 0.79, 11.649], [4.253, 4.158, 8.537], [8.642, 7.356, 16.348], [7.31, 9.97, 7.184], [1.195, 6.371, 10.047], [9.215, 8.26, 10.988], [4.71, 5.647, 6.312], [8.574, 3.363, 10.298], [0.608, 2.029, 7.958], [0.932, 1.259, 5.448], [1.065, 0.729, 10.279], [3.703, 7.352, 7.99], [3.912, 4.963, 11.105], [5.804, 9.42, 7.253], [5.068, 2.66, 10.724], [9.01, 5.55, 12.531], [8.168, 1.87, 6.803], [10.472, 1.556, 9.356], [9.794, 10.191, 6.68], [8.498, 1.216, 13.139], [6.149, 0.418, 11.845], [2.472, 6.955, 12.264], [0.265, 6.257, 5.559], [1.03, 7.616, 7.632], [5.348, 8.243, 6.185], [2.071, 10.156, 7.102], [5.714, 8.797, 8.756], [7.937, 3.423, 7.176], [10.115, 2.835, 10.274], [8.584, 0.428, 7.427], [2.616, 1.246, 10.315], [3.97, 3.719, 10.085], [1.027, 6.818, 11.603], [6.418, 3.913, 6.999], [10.377, 4.962, 6.466], [2.784, 7.264, 5.575], [4.473, 7.418, 10.583], [0.274, 8.291, 11.613], [8.318, 4.701, 11.174], [7.384, 2.854, 15.052], [0.256, 6.779, 8.797], [4.903, 1.492, 11.92], [8.474, 7.062, 11.74], [2.973, 2.084, 6.878], [9.556, 7.766, 9.426], [0.846, 8.879, 5.232], [0.129, 5.751, 12.409], [8.918, 4.305, 6.221], [8.688, 2.576, 14.165], [3.522, 0.266, 24.704], [10.142, 7.264, 23.24], [6.008, 2.015, 22.94], [8.456, 5.488, 20.628], [6.006, 5.514, 22.947], [4.637, 7.216, 21.01], [9.858, 3.801, 21.041], [4.59, 2.017, 19.075], [1.816, 2.063, 19.113], [2.086, 7.265, 20.949], [0.756, 9.013, 22.948], [9.797, 5.614, 19.12], [0.754, 5.515, 22.953], [0.626, 7.319, 19.542], [9.821, 9.024, 19.081], [2.229, 2.015, 24.332], [5.876, 0.231, 19.316], [8.77, 3.763, 24.709], [8.731, 2.02, 22.744], [5.437, 7.128, 17.24], [9.873, 0.236, 21.072], [3.484, 2.022, 22.748], [7.323, 3.742, 20.942], [10.141, 3.764, 23.237], [3.221, 2.036, 20.598], [0.673, 0.617, 17.291], [0.585, 3.763, 19.308], [8.466, 1.995, 20.622], [6.006, 9.014, 22.945], [4.598, 9.012, 19.127], [4.522, 5.349, 19.068], [3.482, 9.012, 22.751], [3.52, 3.764, 24.706], [8.728, 5.513, 22.752], [2.228, 5.513, 24.337], [3.24, 9.028, 20.612], [7.335, 0.249, 20.77], [8.461, 9.005, 20.605], [2.228, 9.013, 24.335], [0.687, 0.308, 19.391], [8.77, 0.267, 24.699], [8.769, 7.264, 24.71], [7.477, 9.013, 24.333], [9.867, 7.297, 21.115], [10.145, 0.265, 23.232], [6.329, 3.763, 24.758], [3.479, 5.513, 22.75], [7.479, 2.015, 24.329], [3.519, 7.263, 24.705], [4.894, 0.265, 23.234], [6.331, 0.266, 24.758], [1.079, 3.763, 24.764], [3.198, 5.528, 20.616], [7.477, 5.513, 24.335], [7.066, 2.062, 19.001], [5.874, 3.7, 19.542], [1.082, 0.265, 24.758], [1.079, 7.266, 24.768], [6.329, 7.265, 24.761], [4.618, 3.741, 21.116], [4.652, 0.27, 21.035], [2.134, 0.276, 20.855], [4.891, 3.764, 23.233], [8.731, 9.01, 22.75], [2.102, 3.838, 20.788], [1.814, 5.684, 18.958], [0.757, 2.016, 22.945], [4.892, 7.262, 23.234], [1.98, 1.206, 14.9], [5.873, 7.237, 19.332], [7.352, 7.218, 20.797], [1.801, 8.972, 19.098], [0.608, 10.382, 13.313], [8.543, 4.872, 16.747], [6.026, 10.311, 17.067], [6.841, 8.367, 14.802], [0.296, 3.726, 17.263], [9.811, 2.0, 19.183], [7.046, 5.376, 19.0], [5.577, 8.674, 16.187], [9.395, 8.837, 14.322], [9.97, 2.116, 15.079], [6.161, 4.362, 13.071], [8.815, 10.026, 16.787], [2.735, 3.148, 16.474], [9.037, 3.934, 13.329], [7.103, 8.954, 19.019], [1.111, 2.151, 16.259], [4.459, 1.466, 15.652], [3.997, 9.026, 15.469], [3.154, 5.617, 16.761]]}, "structure_after_r2SCAN": {"cell_angstrom": [10.5, 10.5, 30.0], "elements": "Si Si O O Si O O Si O Si Si Si O O O O Si Si O O O O Si O O O O O Si O Si O O O O O Si O Si O Si O O O O O O O O O Si O Si Si Si Si O Si O O O O O Si Si O O O O O O Si O Hf O Hf O O O O O O O O O Hf O Hf Hf O O O O O O Hf Hf O Hf Hf O O O O O O Hf Hf O Hf Hf Hf O O Hf O Hf O O Hf O Hf O O Hf Hf O Hf O O O O O O Hf O O O O Hf O Hf O O Ba Ba O O O O O Ta O O Ba Ba O O O Ta Ba O Ba", "tags": "0110000100011010001011010101101001010110101110000001011100011110110101012221211111212112122112121111211222211121222122222222121122211122112211111111111111111111111", "positions_angstrom": [[4.136, 7.156, 6.431], [7.737, 0.571, 11.678], [7.746, 1.936, 10.764], [8.192, 3.64, 8.75], [0.783, 10.255, 6.083], [3.46, 0.611, 9.116], [5.888, 6.121, 8.65], [3.991, 6.438, 11.814], [10.328, 5.417, 8.028], [1.398, 2.364, 6.577], [1.23, 7.497, 6.002], [8.492, 7.473, 14.76], [8.507, 9.666, 11.199], [1.045, 3.868, 6.153], [2.568, 2.853, 10.138], [9.166, 0.664, 8.948], [3.33, 0.616, 7.508], [4.938, 7.411, 9.047], [4.852, 6.315, 13.114], [4.761, 0.127, 6.969], [4.934, 2.185, 13.254], [8.372, 6.009, 13.929], [5.347, 4.935, 7.628], [3.418, 0.768, 11.635], [4.253, 4.158, 8.537], [8.972, 7.092, 16.24], [7.31, 9.97, 7.184], [1.216, 6.347, 10.016], [9.197, 8.159, 10.97], [4.71, 5.647, 6.312], [8.546, 3.272, 10.285], [0.608, 2.029, 7.958], [0.932, 1.259, 5.448], [1.067, 0.701, 10.263], [3.703, 7.352, 7.99], [3.907, 4.938, 11.092], [5.804, 9.42, 7.253], [5.067, 2.624, 10.667], [9.07, 5.4, 12.508], [8.168, 1.87, 6.803], [10.481, 1.537, 9.351], [9.794, 10.191, 6.68], [8.519, 1.084, 13.028], [6.122, 0.336, 11.779], [2.486, 6.939, 12.223], [0.265, 6.257, 5.559], [1.03, 7.616, 7.632], [5.348, 8.243, 6.185], [2.071, 10.156, 7.102], [5.714, 8.797, 8.756], [7.937, 3.423, 7.176], [10.1, 2.797, 10.28], [8.584, 0.428, 7.427], [2.612, 1.236, 10.315], [3.964, 3.7, 10.074], [1.042, 6.763, 11.577], [6.418, 3.913, 6.999], [10.377, 4.962, 6.466], [2.784, 7.264, 5.575], [4.496, 7.398, 10.586], [0.257, 8.212, 11.581], [8.283, 4.549, 11.234], [7.477, 2.674, 14.975], [0.256, 6.779, 8.797], [4.917, 1.457, 11.862], [8.524, 6.91, 11.689], [2.973, 2.084, 6.878], [9.541, 7.73, 9.395], [0.846, 8.879, 5.232], [0.186, 5.646, 12.371], [8.918, 4.305, 6.221], [8.796, 2.383, 14.109], [3.54, -0.221, 24.441], [10.16, 6.776, 22.977], [6.026, 1.527, 22.677], [8.49, 4.996, 20.389], [6.024, 5.026, 22.684], [4.651, 6.766, 20.744], [9.888, 3.3, 20.783], [4.642, 1.54, 18.849], [1.859, 1.61, 18.754], [2.111, 6.802, 20.7], [0.775, 8.525, 22.685], [9.848, 5.127, 18.895], [0.773, 5.027, 22.69], [0.662, 6.854, 19.293], [9.866, 8.581, 18.843], [2.247, 1.527, 24.069], [5.931, -0.211, 19.096], [8.789, 3.275, 24.446], [8.75, 1.532, 22.481], [5.53, 6.563, 17.032], [9.915, -0.223, 20.806], [3.502, 1.534, 22.485], [7.353, 3.256, 20.718], [10.16, 3.276, 22.974], [3.243, 1.56, 20.317], [0.761, 0.096, 17.02], [0.63, 3.315, 19.083], [8.529, 1.508, 20.365], [6.025, 8.526, 22.682], [4.636, 8.503, 18.734], [4.568, 4.873, 18.86], [3.501, 8.524, 22.488], [3.538, 3.276, 24.443], [8.747, 5.026, 22.489], [2.246, 5.025, 24.074], [3.298, 8.54, 20.31], [7.39, -0.248, 20.521], [8.492, 8.511, 20.34], [2.246, 8.525, 24.072], [0.723, -0.201, 19.112], [8.789, -0.221, 24.436], [8.787, 6.776, 24.447], [7.495, 8.525, 24.07], [9.891, 6.818, 20.851], [10.163, -0.223, 22.968], [6.348, 3.275, 24.495], [3.498, 5.026, 22.487], [7.497, 1.527, 24.066], [3.537, 6.776, 24.442], [4.913, -0.223, 22.971], [6.35, -0.222, 24.495], [1.098, 3.275, 24.501], [3.223, 5.051, 20.376], [7.495, 5.025, 24.072], [7.126, 1.582, 18.79], [5.926, 3.215, 19.315], [1.1, -0.223, 24.495], [1.097, 6.778, 24.505], [6.347, 6.777, 24.498], [4.635, 3.252, 20.861], [4.668, -0.262, 20.765], [2.174, -0.196, 20.54], [4.909, 3.276, 22.97], [8.749, 8.522, 22.487], [2.125, 3.34, 20.53], [1.857, 5.208, 18.74], [0.775, 1.528, 22.682], [4.91, 6.774, 22.971], [2.067, 1.01, 14.735], [5.926, 6.698, 19.108], [7.386, 6.72, 20.564], [1.861, 8.475, 18.82], [0.569, 10.288, 13.23], [8.666, 4.628, 16.542], [6.084, 10.064, 16.979], [6.948, 8.118, 14.982], [0.421, 3.377, 17.018], [9.856, 1.523, 18.885], [7.103, 4.882, 18.767], [5.593, 8.315, 16.312], [9.374, 8.668, 14.175], [10.033, 1.765, 14.994], [6.206, 4.312, 13.117], [8.796, 9.914, 16.588], [2.934, 2.729, 16.447], [9.203, 3.771, 13.336], [7.122, 8.435, 18.746], [1.281, 1.771, 16.237], [4.564, 1.064, 15.462], [4.087, 8.692, 15.472], [3.192, 5.205, 16.56]]}, "run_times": ["melt and quench of 2 cells with the learned potential PET-MAD, 64 runs (163 atoms): 2,052 to 5,131 s each on 4 vCPUs (AMD EPYC, Intel Xeon).", "r²SCAN relaxation, 128 runs (163 atoms): 124 to 1,197 s each on 16 vCPUs (AMD EPYC, Intel Xeon).", "HSE06 single point, 4 runs (163 atoms): 412 to 1,347 s each on 16 vCPUs (AMD EPYC, Intel Xeon)."]}